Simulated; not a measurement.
{"formula": "Zr4InC2Bi", "space_group": "P-6m2", "property": "plasma frequency and Fermi velocity", "method": {"name": "r²SCAN", "program": "The DFT code and BoltzTraP2 26.3.1", "known_error": "In our tests on 28 metals, its plasma frequencies missed the measured ones by 13% in the median and were mostly too high, most of all in the magnets Fe and FeSn, at 1.7 and 2.6 times the measured."}, "notes": ["BoltzTraP2 interpolated the bands from 1827 irreducible k-points. The sums over the Fermi surface are at 300 K, without spin–orbit coupling. The plasma frequency is Drude's, unscreened. All electrons are taken to have one mean free path λ, which isn't calculated. Correlations that make electrons heavier are left out."], "values": {"plasma_frequency_eV": 4.11, "rms_fermi_velocity_1e5_m_per_s": 6.61, "resistivity_times_mean_free_path_1e-16_ohm_m2": 19.5, "lowest_plasma_frequency_eV": 1.72, "highest_plasma_frequency_eV": 4.89, "resistivity_times_mean_free_path_along_best_axis_1e-16_ohm_m2": 14.0, "resistivity_times_mean_free_path_along_worst_axis_1e-16_ohm_m2": 92.6}, "structure": {"cell": {"a": 3.411, "c": 14.766}, "sites": [["Zr", "2g", 0, 0, 0.3344], ["Zr", "2h", "1/3", "2/3", 0.169], ["In", "1a", 0, 0, 0], ["C", "2i", "2/3", "1/3", 0.2517], ["Bi", "1d", "1/3", "2/3", 0.5]], "relaxed_in": "r²SCAN", "starting_structure": "a calculated one from the Open Quantum Materials Database"}, "ground_state": {"method": "r²SCAN", "program": "dft", "energy_above_hull_meV_per_atom": 17, "magnetic_order": "none"}, "notes_on_the_results": {"notes": ["The plasma frequency is 4.89 eV in the ab plane and 1.72 along c, with a root mean square of 4.11. On their own k-mesh, these sums have 0.28 states per eV and atom at the Fermi level.", "The resistivity times λ is 14.0 × 10⁻¹⁶ Ω m² in the ab plane and 92.6 along c, with a harmonic mean of 19.5."]}, "run_times": {"this_property": ["r²SCAN single point with band energies, 2 runs (8 atoms, 432 k-points): 19 s (bands at 72 k-points) and 26 s (bands at 120 k-points) on 4 vCPUs (AMD EPYC).", "r²SCAN single point with band energies, 7 runs (8 atoms, 432 k-points): from 11 s (bands at 300 k-points) to 42 s (bands at 1,827 k-points) on 16 vCPUs (AMD EPYC), summing to 2.4 min.", "BoltzTraP2, band interpolation and Boltzmann transport, 5 runs (8 atoms, 7 bands): from 5 s (120 irreducible k-points) to 34 s (1,827 irreducible k-points) on 4 vCPUs (AMD EPYC), summing to 57 s.", "Together these used 45 vCPU-minutes."]}}